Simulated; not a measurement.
{"formula": "CaSi", "space_group": "Cmcm", "property": "electron–phonon coupling and superconductivity", "method": {"name": "Harmonic phonons and their coupling to the electrons by linear response in r²SCAN, without spin–orbit coupling, and then the isotropic Eliashberg equations, with an assumed μ* of 0.13, the conventional value (arXiv:cond-mat/9604124), which we take at the phonons' root mean square energy", "program": "dft", "known_error": "In our tests on 39 superconductors it gave 0.3 to 5.5 times the measured transition temperature, and typically 1.3 times, on 20 its λ was typically 1.5 times the value inferred from experiment, and a few metals that hardly superconduct, or don't, got transitions of up to 12 K."}, "notes": ["The mesh of phonons stands for a supercell 12 Å wide. The electrons' smearing of 0.4 eV, with which the phonons were calculated, can hide a weak charge-density wave. For the sums over the Fermi surface, the phonons and their coupling were interpolated onto a much denser mesh.", "A transition temperature of zero means that none was found down to 0.1 K."], "caution": "Some of these results are doubtful; see the notes after them.", "values": {"electron_phonon_coupling_lambda": 0.24, "lambda_by_the_element_that_moves": {"Ca": 0.11, "Si": 0.13}, "three_lowest_branches_share_of_lambda_percent": 19, "most_strongly_coupled_share_of_the_zone_that_gives_half_of_lambda_percent": 24, "superconducting_temperature_K": 0.0, "superconducting_temperature_at_other_mu_star_K": {"0.10": 0, "0.16": 0}, "superconducting_temperature_anisotropic_K": 0.0, "sommerfeld_coefficient_with_phonon_enhancement_mJ_per_K2_per_mol_of_formula_units": 2.0, "states_of_both_spins_at_fermi_level_per_eV_per_atom": 0.35, "plasma_energy_eV": 2.7, "root_mean_square_fermi_speed_1e6_m_per_s": 0.44, "coupling_weighted_logarithmic_mean_phonon_energy_meV": 24, "coupling_weighted_root_mean_square_phonon_energy_meV": 27, "lambda_times_mean_square_phonon_energy_meV2": 180, "phonon_energy_below_which_half_of_lambda_lies_meV": 25, "highest_phonon_energy_meV": 47}, "structure": {"cell": {"a": 4.546, "b": 10.69, "c": 3.902}, "sites": [["Ca", "4c", 0, 0.1383, 0.25], ["Si", "4c", 0, 0.4313, 0.25]], "relaxed_in": "r²SCAN", "starting_structure": "a measured one from the Crystallography Open Database"}, "ground_state": {"method": "r²SCAN", "program": "dft", "energy_above_hull_meV_per_atom": 0, "magnetic_order": "none"}, "notes_on_the_results": {"notes": ["The density of states is averaged over much less than 0.1 eV, and a mean over that range differs from it.", "With an eighth of the points on the mesh for the Fermi surface, λ comes out 7% higher. That is usually mostly the coarser mesh's own error, and no error bar. The full mesh's density of states is within 3% of the converged one. The phonons' own mesh wasn't refined. The phonons were calculated directly at none of the wavevectors that would double the primitive cell, so an instability there could be missed."]}, "run_times": {"this_property": ["r²SCAN single point (4 atoms, 90 k-points): 6 s on 4 vCPUs (AMD EPYC).", "r²SCAN relaxation (4 atoms, 384 k-points, 3 steps): 14 s on 4 vCPUs (AMD EPYC).", "r²SCAN relaxation (4 atoms, 2,400 k-points, 2 steps): 7 s on 16 vCPUs (AMD EPYC).", "r²SCAN DFPT electron–phonon coupling with its ground state, Boltzmann resistivity and Eliashberg equations (4 atoms, 9×9×9 k-mesh, 3×3×3 q-mesh, 22×22×22 fine k- and q-mesh): 32 min on 60 vCPUs (Intel Xeon).", "Together these used 32 vCPU-hours."]}}